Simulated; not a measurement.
{"formula": "MnRh6In5", "space_group": "Cmmm", "property": "relaxed structure and formation energy", "method": {"name": "r²SCAN", "program": "dft", "known_error": "On magnetic metals in our tests, it missed measured formation enthalpies by 0.08 eV per atom and volumes by 2% on average. Its competing phases and elements may have used any of our builds. Put on one zero, their energies agreed within 0.13 meV per atom in nine of ten, but about one magnetic run in fifty ended in another state."}, "notes": ["A learned potential took the relaxation's first steps, and DFT finished it. No distortion of lower symmetry was looked for, except any that an order of spins or orbitals brings, so the crystal may be unstable against one.", "The hull is built from a list of measured and predicted phases of these elements, in the same method. Most of those were relaxed by a learned potential and then loosely by DFT, which in a few left the potential's cell as it was.", "In our tests the cohesive energies of 22 transition metals missed by 0.4 eV per atom on average, and a compound carries its elements' errors in proportion.", "The states at the Fermi level are averaged over about 0.1 eV.", "A label such as Rh1 counts that element's sites, in the structure's order.", "The formation energy is relative to antiferromagnetic δ-Mn (lower in r²SCAN than its usual form), fcc Rh and tetragonal In.", "Our list of phases has no other structure of this formula, so none was compared.", "r²SCAN can give a metal moments that are too large, or that the real one lacks, and can choose the wrong order."], "values": {"formation_energy_eV_per_atom": -0.533, "energy_above_hull_meV_per_atom": 0, "cohesive_energy_eV_per_atom": 4.52, "band_gap_eV": 0.0, "states_at_fermi_level_per_eV_per_atom": 0.23, "unenhanced_sommerfeld_coefficient_mJ_per_K2_per_mol_of_atoms": 0.55, "density_g_per_cm3": 10.74, "volume_Å3_per_atom": 16.06, "magnetic_order": "ferromagnetic", "kind_of_order_is_decided_in_this_method": true, "net_moment_μB_per_formula_unit": 4.75, "dimensions_of_bonding": 3, "is_polar": false, "nearest_neighbours_Å": {"Rh–In": 2.71, "Mn–Rh": 2.74}, "neighbours": {"Mn": "8 Rh (4 at 2.74 and 4 at 2.75 Å) and 6 In (4 at 3.14 and 2 at 3.18 Å)", "Rh1": "6 In (2 at 2.71, 2 at 2.75 and 2 at 2.76 Å), 2 Mn at 2.75 Å and 6 Rh (4 at 3.17, 1 at 3.18 and 1 at 3.19 Å)", "Rh2": "1 Mn at 2.74 Å, 7 In at 2.74 to 2.79 Å and 6 Rh at 3.15 to 3.21 Å", "In1": "8 Rh (4 at 2.75 and 4 at 2.76 Å), 4 In at 3.18 Å and 2 Mn at 3.18 Å", "In2": "8 Rh (2 at 2.71, 4 at 2.74 and 2 at 2.79 Å), 2 Mn at 3.14 Å and 4 In (2 at 3.18 and 2 at 3.25 Å)", "In3": "8 Rh (6 at 2.76 and 2 at 2.77 Å) and 6 In (2 at 3.17 and 4 at 3.18 Å)"}, "lowest_mixture_of_other_formulas": [{"formula": "MnRh4In3", "space_group": "P4/mmm", "share_of_atoms": 0.667, "formation_energy_eV_per_atom": -0.536, "structure_is_from": "Alexandria"}, {"formula": "RhIn", "space_group": "Pm-3m", "share_of_atoms": 0.333, "formation_energy_eV_per_atom": -0.515, "structure_is_from": "the Materials Project"}], "energy_above_that_mixture_meV_per_atom": -4}, "structure": {"cell": {"a": 4.491, "b": 13.484, "c": 6.364}, "sites": [["Mn", "2a", 0, 0, 0], ["Rh", "4l", 0, 0.5, 0.2495], ["Rh", "8n", 0, 0.1662, 0.2476], ["In", "2d", 0, 0, 0.5], ["In", "4i", 0, 0.337, 0], ["In", "4j", 0, 0.3331, 0.5]], "relaxed_in": "r²SCAN", "before_relaxation": {"source": "a calculated one from the Alexandria database", "space_group": "Cmmm", "cell": {"a": 4.526, "b": 13.585, "c": 6.435}, "sites": [["Mn", "2a", 0, 0, 0], ["Rh", "4l", 0, 0.5, 0.2483], ["Rh", "8n", 0, 0.1657, 0.2469], ["In", "2d", 0, 0, 0.5], ["In", "4i", 0, 0.3371, 0], ["In", "4j", 0, 0.333, 0.5]]}}, "notes_on_the_results": {"notes": ["The relaxed crystal is itself among the listed phases, one from Alexandria."]}, "run_times": {"relaxation_and_ground_state": ["The learned potential PET-OMat, first guess at the structure, which DFT may not use (12 atoms): 15 s on 4 vCPUs (AMD EPYC).", "r²SCAN single point, 4 runs (12 atoms, spin-polarised): from 14 s (48 k-points) to 18 s (192 k-points, light settings) on 4 vCPUs (AMD EPYC), summing to 65 s.", "r²SCAN single point, 8 runs (spin-polarised): from 14 s (24 atoms, 100 k-points, light settings) to 92 s (48 atoms, 48 k-points, light settings) on 16 vCPUs, summing to 4.0 min.", "r²SCAN relaxation (12 atoms, 192 k-points, spin-polarised, 5 steps): 13 s on 16 vCPUs (AMD EPYC).", "r²SCAN single point with band energies (12 atoms, 480 k-points, bands at 214 k-points, spin-polarised): 35 s on 16 vCPUs (AMD EPYC).", "Together these used 82 vCPU-minutes."]}}